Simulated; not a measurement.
{"series": "Responses to fields and strains: Fluorite oxides with 1 In on cation sites and 1 Ta on cation sites, in a cell of 32 formula units, stress-free", "what_changes": "the host", "about": "These values are gathered from the members' own records, and the series may have further members that aren't given here. A pair of members is compared in the methods that have both. The methods disagree on it if two put it in opposite orders, each by more than any stated margin, and it's otherwise too close to tell if one is within that margin. Signs are counted likewise. A percentage is null where the mean size is within the margin. Agreement between methods doesn't show that they're right.", "quantities": [{"quantity": "the polar phase's mean static permittivity", "methods_and_checks": ["DFT, for one domain at 0 K, from structures that the learned potential PET-MAD proposed. Each functional has its own relaxations. Against measurements, the static permittivity of stress-free cells in r²SCAN+rVV10 had errors of −31 to +145% (8 values) in HfO2 and its alloys and −11 to +27% (6 values) in ZrO2 and its alloys."], "members": [{"member": "Hf0.5Zr0.5O2", "r²SCAN+rVV10": 23.0, "r²SCAN": 23.8, "PBEsol": 24.4, "LDA": 22.9, "HSE06": 22.9}, {"member": "HfO2", "r²SCAN+rVV10": 21.2, "r²SCAN": 21.9, "PBEsol": 22.5, "LDA": 21.3, "HSE06": 21.1}, {"member": "ZrO2", "r²SCAN+rVV10": 25.0, "r²SCAN": 25.9, "PBEsol": 26.4, "LDA": 24.6, "HSE06": 24.9}], "agreement": {"margin": 0.2, "all methods": {"on_each_member's_sign": {"agree": 3, "disagree": 0}, "on_each_pair's_order": {"agree": 3, "disagree": 0}}, "r²SCAN against r²SCAN+rVV10": {"on_each_member's_sign": {"agree": 3, "disagree": 0}, "on_each_pair's_order": {"agree": 3, "disagree": 0}, "mean_difference": 0.8, "mean_absolute_difference_as_percent_of_the_mean_size": 3.5, "mean_absolute_difference_in_changes_between_members_as_percent_of_their_mean_size": 5.3}, "PBEsol against r²SCAN+rVV10": {"on_each_member's_sign": {"agree": 3, "disagree": 0}, "on_each_pair's_order": {"agree": 3, "disagree": 0}, "mean_difference": 1.37, "mean_absolute_difference_as_percent_of_the_mean_size": 5.9, "mean_absolute_difference_in_changes_between_members_as_percent_of_their_mean_size": 2.6}, "LDA against r²SCAN+rVV10": {"on_each_member's_sign": {"agree": 3, "disagree": 0}, "on_each_pair's_order": {"agree": 3, "disagree": 0}, "mean_difference": -0.133, "mean_absolute_difference_as_percent_of_the_mean_size": 0.9, "mean_absolute_difference_in_changes_between_members_as_percent_of_their_mean_size": 13.2}, "HSE06 against r²SCAN+rVV10": {"on_each_member's_sign": {"agree": 3, "disagree": 0}, "on_each_pair's_order": {"agree": 3, "disagree": 0}, "mean_difference": -0.1, "mean_absolute_difference_as_percent_of_the_mean_size": 0.4, "mean_absolute_difference_in_changes_between_members_as_percent_of_their_mean_size": 0.0}}}, {"quantity": "the polar phase's e33, in C/m²", "methods_and_checks": ["DFT, for one domain at 0 K, from structures that the learned potential PET-MAD proposed. Each functional has its own relaxations. Signs are for an axis along the polarisation, as counted from the fluorite structure. This quantity wasn't checked against measurements in HfO2 or ZrO2."], "members": [{"member": "Hf0.5Zr0.5O2", "r²SCAN+rVV10": -1.53, "r²SCAN": -1.41, "PBEsol": -1.45, "LDA": -1.61, "HSE06": -1.39}, {"member": "HfO2", "r²SCAN+rVV10": -1.4, "r²SCAN": -1.3, "PBEsol": -1.34, "LDA": -1.47, "HSE06": -1.33}, {"member": "ZrO2", "r²SCAN+rVV10": -1.67, "r²SCAN": -1.52, "PBEsol": -1.57, "LDA": -1.77, "HSE06": -1.46}], "agreement": {"margin": 0.015, "all methods": {"on_each_member's_sign": {"agree": 3, "disagree": 0}, "on_each_pair's_order": {"agree": 3, "disagree": 0}}, "r²SCAN against r²SCAN+rVV10": {"on_each_member's_sign": {"agree": 3, "disagree": 0}, "on_each_pair's_order": {"agree": 3, "disagree": 0}, "mean_difference": 0.123, "mean_absolute_difference_as_percent_of_the_mean_size": 8.0, "mean_absolute_difference_in_changes_between_members_as_percent_of_their_mean_size": 18.5}, "PBEsol against r²SCAN+rVV10": {"on_each_member's_sign": {"agree": 3, "disagree": 0}, "on_each_pair's_order": {"agree": 3, "disagree": 0}, "mean_difference": 0.08, "mean_absolute_difference_as_percent_of_the_mean_size": 5.2, "mean_absolute_difference_in_changes_between_members_as_percent_of_their_mean_size": 14.8}, "LDA against r²SCAN+rVV10": {"on_each_member's_sign": {"agree": 3, "disagree": 0}, "on_each_pair's_order": {"agree": 3, "disagree": 0}, "mean_difference": -0.0833, "mean_absolute_difference_as_percent_of_the_mean_size": 5.4, "mean_absolute_difference_in_changes_between_members_as_percent_of_their_mean_size": 11.1}, "HSE06 against r²SCAN+rVV10": {"on_each_member's_sign": {"agree": 3, "disagree": 0}, "on_each_pair's_order": {"agree": 3, "disagree": 0}, "mean_difference": 0.14, "mean_absolute_difference_as_percent_of_the_mean_size": 9.1, "mean_absolute_difference_in_changes_between_members_as_percent_of_their_mean_size": 51.9}}}, {"quantity": "the polar phase's d33 with its plane clamped, in pm/V", "methods_and_checks": ["DFT, for one domain at 0 K, from structures that the learned potential PET-MAD proposed. Each functional has its own relaxations. Signs are for an axis along the polarisation, as counted from the fluorite structure. This quantity wasn't checked against measurements in HfO2 or ZrO2."], "members": [{"member": "Hf0.5Zr0.5O2", "r²SCAN+rVV10": -3.97, "r²SCAN": -3.62, "PBEsol": -3.9, "LDA": -4.21, "HSE06": -3.47}, {"member": "HfO2", "r²SCAN+rVV10": -3.48, "r²SCAN": -3.2, "PBEsol": -3.49, "LDA": -3.68, "HSE06": -3.23}, {"member": "ZrO2", "r²SCAN+rVV10": -4.5, "r²SCAN": -4.04, "PBEsol": -4.36, "LDA": -4.79, "HSE06": -3.71}], "agreement": {"margin": 0.05, "all methods": {"on_each_member's_sign": {"agree": 3, "disagree": 0}, "on_each_pair's_order": {"agree": 3, "disagree": 0}}, "r²SCAN against r²SCAN+rVV10": {"on_each_member's_sign": {"agree": 3, "disagree": 0}, "on_each_pair's_order": {"agree": 3, "disagree": 0}, "mean_difference": 0.363, "mean_absolute_difference_as_percent_of_the_mean_size": 9.1, "mean_absolute_difference_in_changes_between_members_as_percent_of_their_mean_size": 17.6}, "PBEsol against r²SCAN+rVV10": {"on_each_member's_sign": {"agree": 3, "disagree": 0}, "on_each_pair's_order": {"agree": 3, "disagree": 0}, "mean_difference": 0.0667, "mean_absolute_difference_as_percent_of_the_mean_size": 1.8, "mean_absolute_difference_in_changes_between_members_as_percent_of_their_mean_size": 14.7}, "LDA against r²SCAN+rVV10": {"on_each_member's_sign": {"agree": 3, "disagree": 0}, "on_each_pair's_order": {"agree": 3, "disagree": 0}, "mean_difference": -0.243, "mean_absolute_difference_as_percent_of_the_mean_size": 6.1, "mean_absolute_difference_in_changes_between_members_as_percent_of_their_mean_size": 8.8}, "HSE06 against r²SCAN+rVV10": {"on_each_member's_sign": {"agree": 3, "disagree": 0}, "on_each_pair's_order": {"agree": 3, "disagree": 0}, "mean_difference": 0.513, "mean_absolute_difference_as_percent_of_the_mean_size": 12.9, "mean_absolute_difference_in_changes_between_members_as_percent_of_their_mean_size": 52.9}}}, {"quantity": "the tetragonal phase's mean static permittivity", "methods_and_checks": ["DFT, for one domain at 0 K, from structures that the learned potential PET-MAD proposed. Each functional has its own relaxations. Against measurements, the static permittivity of stress-free cells in r²SCAN+rVV10 had errors of −31 to +145% (8 values) in HfO2 and its alloys and −11 to +27% (6 values) in ZrO2 and its alloys."], "members": [{"member": "Hf0.5Zr0.5O2", "note": "Its own record lists a doubt. In r²SCAN+rVV10 the tetragonal cell would deform if it were wholly free, so its permittivity is only that of a held cell. The other methods weren't tested for that.", "PBEsol": 80.2, "LDA": 58.4, "HSE06": 74.2}, {"member": "HfO2", "note": "In r²SCAN, PBEsol and HSE06 the tetragonal cell has distorted with the cell's own period, and only 27 to 33% of the Hf and Zr that could have eight bonds keep them. That can halve its permittivity. The other methods are in a less distorted form. In r²SCAN+rVV10 the tetragonal cell would deform if it were wholly free, so its permittivity is only that of a held cell. The other methods weren't tested for that. The tetragonal phase's ions don't respond linearly to fields of ±1 MV/cm in r²SCAN+rVV10, so its linear values may hold only for much smaller ones. The tetragonal phase's atoms moved further after its cell was relaxed, which leaves a stress of 2.3 GPa in PBEsol.", "PBEsol": 37.9, "LDA": 83.2, "HSE06": 30.6}, {"member": "ZrO2", "r²SCAN+rVV10": 67.5, "r²SCAN": 78.7, "PBEsol": 71.9, "LDA": 46.5, "HSE06": 69.3}]}, {"quantity": "the monoclinic phase's mean static permittivity", "methods_and_checks": ["DFT, for one domain at 0 K, from structures that the learned potential PET-MAD proposed. Each functional has its own relaxations. Against measurements, the static permittivity of stress-free cells in r²SCAN+rVV10 had errors of −31 to +145% (8 values) in HfO2 and its alloys and −11 to +27% (6 values) in ZrO2 and its alloys."], "members": [{"member": "Hf0.5Zr0.5O2", "r²SCAN+rVV10": 18.7, "r²SCAN": 19.0, "PBEsol": 19.6, "LDA": 18.7, "HSE06": 18.3}, {"member": "HfO2", "r²SCAN+rVV10": 17.5, "r²SCAN": 17.9, "PBEsol": 18.5, "LDA": 17.7, "HSE06": 17.2}, {"member": "ZrO2", "r²SCAN+rVV10": 19.9, "r²SCAN": 20.2, "PBEsol": 20.8, "LDA": 19.7, "HSE06": 19.4}], "agreement": {"margin": 0.2, "all methods": {"on_each_member's_sign": {"agree": 3, "disagree": 0}, "on_each_pair's_order": {"agree": 3, "disagree": 0}}, "r²SCAN against r²SCAN+rVV10": {"on_each_member's_sign": {"agree": 3, "disagree": 0}, "on_each_pair's_order": {"agree": 3, "disagree": 0}, "mean_difference": 0.333, "mean_absolute_difference_as_percent_of_the_mean_size": 1.8, "mean_absolute_difference_in_changes_between_members_as_percent_of_their_mean_size": 4.2}, "PBEsol against r²SCAN+rVV10": {"on_each_member's_sign": {"agree": 3, "disagree": 0}, "on_each_pair's_order": {"agree": 3, "disagree": 0}, "mean_difference": 0.933, "mean_absolute_difference_as_percent_of_the_mean_size": 5.0, "mean_absolute_difference_in_changes_between_members_as_percent_of_their_mean_size": 4.2}, "LDA against r²SCAN+rVV10": {"on_each_member's_sign": {"agree": 3, "disagree": 0}, "on_each_pair's_order": {"agree": 3, "disagree": 0}, "mean_difference": 0.0, "mean_absolute_difference_as_percent_of_the_mean_size": 0.7, "mean_absolute_difference_in_changes_between_members_as_percent_of_their_mean_size": 16.7}, "HSE06 against r²SCAN+rVV10": {"on_each_member's_sign": {"agree": 3, "disagree": 0}, "on_each_pair's_order": {"agree": 3, "disagree": 0}, "mean_difference": -0.4, "mean_absolute_difference_as_percent_of_the_mean_size": 2.1, "mean_absolute_difference_in_changes_between_members_as_percent_of_their_mean_size": 8.3}}}]}